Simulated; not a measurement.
{"formula": "Fe2Pt", "space_group": "C2/m", "property": "orbital make-up of the electronic states", "method": {"name": "r²SCAN, with Löwdin's projections of the states", "program": "our DFT code", "known_error": "In our tests on 61 crystals, our DFT code and VASP agreed within 0.05 eV on a centre and 1 point on a share nine times in ten, but another choice of orbitals often changes a share by 10 to 60% of itself, and typically moves a centre by 0.1 eV, or by 0.3 for an early metal's d and 0.7 for a metal's p."}, "notes": ["Our DFT code projects the states on free atoms' orbitals, made orthogonal by Löwdin's method, and our own script averages over energy, so counts and shares are approximate.", "A shell's centre is the mean energy of the middle 80% of its filled states, over all its element's atoms, and its marks are the means around their 10% and 90% points. Its count includes its share of the bonds, so a formally empty shell has one too.", "Energies are from the Fermi level, and states are counted down to −12 eV. A shell may have gaps between its marks, so its centre is a mean and needn't be a level. Weight in a distant band can pull a mark far out, and the centre too.", "Densities of states are of both spins, and are converged to about 5%, except beside narrow peaks and in dips. Those at the Fermi level are averaged over about 0.1 eV, so beside a steep edge they take in its tail.", "The rest of the states lies in shells that aren't named, such as most elements' outer s, or in no orbital, as between the atoms. Most metals' empty p shells aren't projected on, so their neighbours' counts and shares take in part of that weight.", "These states are calculated without spin–orbit coupling, which would split Pt 5d.", "The remaining notes are on the crystal's structure and ground state.", "r²SCAN puts the magnetic metals Cr, Fe and Co too low in energy beside many of their compounds, so one that has been made can seem unstable, most of all where that element is among its competing phases.", "r²SCAN can give a metal moments that are too large, or that the real one lacks, and can choose the wrong order."], "structure": {"cell": {"a": 8.516, "b": 3.638, "c": 5.445, "beta": 107.34}, "sites": [["Fe", "2a", 0, 0, 0], ["Fe", "2c", 0, 0, 0.5], ["Fe", "4i", 0.3348, 0, 0.1696], ["Pt", "4i", 0.3373, 0, 0.6778]], "relaxed_in": "r²SCAN", "starting_structure": "a calculated one from the Alexandria database"}, "values": {"filled_shells": {"Fe 3d": {"electrons_per_atom": 6.6, "centre_eV": -3.05, "lower_mark_eV": -5.3, "upper_mark_eV": -0.8}, "Pt 5d": {"electrons_per_atom": 9.1, "centre_eV": -3.9, "lower_mark_eV": -5.9, "upper_mark_eV": -1.5}}, "states_at_the_fermi_level_per_eV_per_atom": 0.61, "mean_states_per_eV_per_atom_in_ranges_from_the_fermi_level": {"−1.5 to 0 eV": 0.94, "−0.3 to 0 eV": 0.74, "0 to 0.3 eV": 0.66, "0 to 1.5 eV": 0.76}, "shares_at_the_fermi_level_percent": {"Fe 3d": 68, "Pt 5d": 13, "the rest": 19}, "states_at_the_fermi_level_per_eV_per_atom_of_its_element": {"Fe 3d": 0.62, "Pt 5d": 0.24}}, "ground_state": {"method": "r²SCAN", "program": "our DFT code", "energy_above_hull_meV_per_atom": 43, "magnetic_order": "ferromagnetic"}, "notes_on_the_results": {"notes": ["Within 1.5 eV of the Fermi level the density of states, per eV and atom and averaged over about 0.1 eV, is highest (1.30) at −1.20 eV. Within 1.5 eV of the Fermi level it is lowest (0.61) at the Fermi level.", "The remaining notes are on the crystal's structure and ground state.", "Another structure of this formula, one from Alexandria in space group I4_1/amd, lies 9 meV per atom below the crystal."]}, "run_times": {"this_property": ["Our DFT code, r²SCAN single point with density of states (6 atoms, 847 k-points, 5,200-point k-mesh for the density of states, spin-polarised): 70 s on 16 vCPUs (AMD EPYC)."]}}